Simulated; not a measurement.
{"film": "amorphous Sn–Zn oxide (Sn:Zn = 1:2)", "defect": "a proton", "series": "Protons in whole cells of amorphous oxides, from film to film", "method": "Plane-wave PAW DFT in our DFT code, at the one k-point (¼, ¼, ¼) and at the film's own fixed lattice. r²SCAN found the structures, with the middle of a smooth cutoff at 330 eV in the searches and then at 540 eV. HSE06, DD-PBE0 and HISS are single points at those structures, at 510 eV. DD-PBE0 has 1/ε∞ = 0.269 of exact exchange, by the film's calculated ε∞, and HISS is a double range-separated hybrid. An even number of electrons was relaxed without spin, and then tested for a lower magnetic state in r²SCAN, but not in the hybrids. \"HSE06, relaxed\" has each structure converged again in HSE06. The search alone was at the k-point (½, ½, ½). A site is named by the metals about its O in the perfect film. The proton was relaxed from three starts on every O, and from more on the lower ones, with no anneal of the film. The hydride was relaxed in holes throughout the cell, and again about the lowest. A minimum or a hop wasn't kept if its atoms that move over 0.5 Å are 20 or more, and form a chain across the cell, and so join their own images. A glass can relax for good when it's disturbed. So at low or limiting minima the defect was undone and the film relaxed, and any gain of over 0.05 eV was added back there, and at each minimum that is nearer to that film than to the first. That test can miss a gain, so a low site may still owe some of its depth to one. It can also find a gain that a form hadn't taken, which puts that form too high. At −1, H was also searched throughout the cell as a hydroxyl beside two electrons that metals trap, mostly by drawing two metals together as the O between them made way, or by making room for a lone pair on any Sn, Sb or Ge. That search was at (¼, ¼, ¼), and passed over any form whose undoing left the glass itself lower. Each such form has its own correction for images. It had no hops, so how fast it arises is unknown. Hops between those minima were then tried in rounds, the likeliest to carry the flow first, by nudged elastic bands or from guessed saddles, and each saddle was converged and relaxed down both sides. It gets the lesser of their gains, and lies no lower than either. A converged elastic band also joins its own ends, at its top, and a low one that failed to was run longer, with twice the images. A band can step over a narrow saddle or a gain, or pass through a minimum or a hop that spans the cell, and so may join its ends too low. The search paired only minima whose O lie within 3.5 Å in the perfect film, and tried at most two hops between two O. But the film can shift two O together, so a last stage also allowed pairs whose O lie further apart, and any hop that was guessed to be low. It tried those that were likely to lower the way across, in up to six rounds. The long-range barrier is the top of the lowest way that was found from a site to its own periodic image, over the cell's lowest site, without the zero-point energy. The diffusivity D is that of one defect in equilibrium on the whole periodic network, as the mean of three axes. The search aims at the lowest way in any direction, so D is often that of one channel, which repeats from cell to cell. Rates are from harmonic transition-state theory with quantum modes and no thermal expansion, times Skodje and Truhlar's tunnelling factor for a parabolic barrier. A prefactor is one saddle's rate divided by exp(−barrier/kT), so it includes the zero-point energy, which the barrier leaves out. Every method's rate has r²SCAN's prefactor, in which any other mode within 15 cm⁻¹ of zero counts as 15. The modes are the whole cell's, at the search's settings. A site's share of the time includes its vibrations' free energy, and a rate from the lowest site counts only for that site's share. Only the sites and saddles that matter most were converged at 540 eV, and have their own hybrids and modes. The rest keep the search's energies, moved as those moved on average, though a hybrid can reorder them by a few tenths of an eV. A step's free energy is never taken as lower than that of either end. Where unconverged minima more than halved D in that way, the weightiest were converged too. A missed hop would make D too low, and a missed deeper site too high. A real film also has rarer and deeper sites than one cell, and other defects that trap, so fewer defects should move more slowly there. A formation energy has the Fermi level at the same method's conduction edge, with the atoms at rest, counts O from ½O₂ and H from ½H₂, and has Kumagai and Oba's correction for a charge's images, as the mean over the cell's converged structures at that charge. The level is the Fermi level at which the lowest forms that were found at the two charges tie, wherever they lie in the cell. It's counted from that edge, so one in the gap is negative. D at the edge is for the Fermi level at the conduction edge, if the proton freely becomes the cell's lowest hydride or, where that was searched, its lowest hydroxyl beside two trapped electrons, which are assumed not to move. It counts H's own three modes in each. A hydride can in fact hop, which may raise it by several decades where the (+1/−1) level is in the gap, while a lower form at −1 would lower it. A metal counts as bonded to O and to H within 2.6 and 2.35 Å for Sn and 2.5 and 2.25 Å for Zn. A bond to O is broken or made if it passes that by 0.15 Å on both sides.", "film's_making": "The film is modelled by 6 cubic and periodic cells of 154 atoms, with no surface and no hydrogen of their own. They're fully oxidised (Sn at +4, Zn at +2), so no cation dopes them, and they have no carriers. A learned potential cooled each from a melt, at 30 K/ps from 1,900 to 700 K, at no pressure. Its cations began mixed at random, and cells so small can't show whether they would separate. 1 more of this film's cells was dropped for beginning to crystallise. r²SCAN relaxed the cells to zero pressure, though a cube keeps a shear stress, mostly of 1 to 2 GPa, and aged them: it put a vacancy (neutral, and +2) or a proton at each O, or a hydride beside each metal atom, relaxed, undid that and relaxed again, and kept forms that were over 0.04 eV lower with no O–O or metal–metal bond. A wider search can still find lower ones. A sputtered or ALD film isn't made so, and its structure may differ.", "known_errors": "The following tests are of the same methods in amorphous In–Ga–Zn oxides, and not in this film. In six cells of different compositions, r²SCAN's search went on with more starts at every O and about 70% more hops, but within its limits on which minima it pairs. That moved the barrier by at most 0.04 eV (3%), and D at 300 °C by at most 0.4 of a decade. An anneal by a learned potential, of 32 ps at up to 900 K, then led to a deeper site in two, by 0.12 and 0.18 eV (9 and 15% of the barrier, and about a decade in D), or in all six, by up to 0.5, if changes that span the cell count. In 14 cells the lowest site and the two weightiest saddles were converged again in a cell eight times as large, in r²SCAN at the lower cutoff and with no new search. The heights of 27 saddles moved by 0.12 eV (root mean square; 9% of the mean barrier), and by up to 0.3, while 1 didn't converge. None of those cells was of lowered density. Some of a site's depth in a hybrid may be a gain of the film's that r²SCAN lacks. The remaining tests were of single hops in such films. At the full cutoff and with opposite finite differences, 12 hops' r²SCAN prefactors moved by 0.08 of a decade (root mean square; 20%), but the harmonic approximation itself wasn't tested. At the same structures, 31 r²SCAN barriers differed in VASP by 0.05 eV (root mean square; 6%). Against the RPA at the same structures, 36 barriers of defects with H were on average 12% lower in r²SCAN, and 7 to 8% in HSE06 and DD-PBE0, while HISS's scattered by 12%. For 24 of bare vacancies, the root mean square difference was 5% in HSE06 and DD-PBE0, 10% in r²SCAN and 14% in HISS.", "lab_check": "Nothing that this method gives for defects in this film has been checked against measurements. Against six measured amorphous oxides with Sn or Mg, HSE06's gaps were on average 31% too narrow, and HISS's and DD-PBE0's 12 and 15% off (root mean squares). What follows is of the same method in oxides of In, Ga and Zn alone. For H⁺ in crystalline In₂O₃, HSE06's diffusivity at 450 °C was 6 times the measured one, within our bar of 30 times, but its activation energy was 44% (0.21 eV) too high, which misses our bar of 25%. In amorphous InGaZnO₄, HSE06's diffusivity (a geometric mean of eight cells) was off from four measured ones by a factor of 12 (from the logarithms' root mean square), within the bar of 30, being about 12 times too low at 100 °C and 19 times too high at 400. Its activation energy was 54% (0.44 eV) over the slope through those four, which misses the bar of 25%, and the other methods' were 46 to 68% over. The search was widened after the first comparison, in which HSE06 had a factor of 14 and 61%. The four are from one study, by way of a later paper's figure, of films rich in H whose ratio we took to be 1:1:1, and don't lie on one line: deuterium's slope up to 200 °C is 0.89 eV, and H's from 300 °C is 1.29. In crystalline ZnO, where we set no bar as measured slopes disagree, HSE06's diffusivity at 300 °C was about 85 times two measured ones, which traps may lower. Models of films' anneals and transistors' drift that were built on like calculations have missed their tests against measurements.", "cell": {"name": "cell 3", "atoms": "Sn22 Zn44 O88", "side_Å": 12.43, "film's_density_g/cm³": 5.98, "defects_per_cm³": "5e+20"}, "search": "399 relaxations and 364 tried hops (4 of them in the last stage) gave 300 minima and 285 saddles that were kept. Of those, 7 sites and 10 tops were converged at 540 eV and kept, which in r²SCAN at 300 °C have 90% of the defect's time and 36% of the resistance. The main ones are given.", "lowest_sites": [{"site": "O 121 (SnZn2)", "hydrogen": [{"nearest_O_Å": 0.982, "next_O_Å": 1.96, "between_those_O_Å": 2.89, "nearest_O's_metals": "Zn at 2.07 Å (4 O), Sn at 2.17 Å (6 O), Zn at 2.27 Å (5 O)", "Bader_charge_e": 0.61}], "film's_change": {"furthest_move": "Zn by 0.32 Å"}, "over_the_lowest_eV": {"r²SCAN": 0.0, "HSE06": 0.06, "DD-PBE0": 0.07, "HISS": 0.21, "HSE06, relaxed": 0.07}, "share_of_the_defect's_time_in_r²SCAN": {"100 °C": "61%", "400 °C": "39%"}}, {"site": "O 115 (Zn4)", "hydrogen": [{"nearest_O_Å": 0.966, "next_O_Å": 2.44, "between_those_O_Å": 3.4, "nearest_O's_metals": "Zn at 2.01 Å (4 O), Zn at 2.06 Å (6 O), Zn at 2.23 Å (5 O)", "Bader_charge_e": 0.55}], "film's_change": {"furthest_move": "Zn by 0.73 Å", "move_over_0.5_Å": "1 Zn", "bonds_broken": "1 Zn–O"}, "over_the_lowest_eV": {"r²SCAN": 0.01, "HSE06": 0.0, "DD-PBE0": 0.0, "HISS": 0.02, "HSE06, relaxed": 0.0}, "share_of_the_defect's_time_in_r²SCAN": {"100 °C": "24%", "400 °C": "22%"}}, {"site": "O 125 (SnZn2)", "hydrogen": [{"nearest_O_Å": 0.997, "next_O_Å": 1.59, "between_those_O_Å": 2.58, "nearest_O's_metals": "Zn at 1.95 Å (5 O), Sn at 2.00 Å (6 O), Zn at 2.31 Å (5 O)", "Bader_charge_e": 0.63}], "film's_change": {"furthest_move": "O by 0.95 Å", "move_over_0.5_Å": "6 O and 3 Zn", "bonds_broken": "3 Sn–O and 3 Zn–O", "bonds_made": "1 Sn–O and 5 Zn–O"}, "over_the_lowest_eV": {"r²SCAN": 0.08, "HSE06": 0.0, "DD-PBE0": 0.0, "HISS": 0.0, "HSE06, relaxed": 0.0}, "share_of_the_defect's_time_in_r²SCAN": {"100 °C": "0%", "400 °C": "1%"}}], "lowest_way_across_in_r²SCAN": {"steps": 32, "sites": "O 97 (Zn3), O 100 (SnZn3), O 114 (Sn2Zn), O 143 (Sn2Zn), O 74 (Sn2Zn), O 77 (SnZn2), O 115 (Zn4), O 110 (SnZn3), O 95 (SnZn3), O 113 (SnZn3), O 125 (SnZn2), O 96 (Sn2Zn2), O 145 (SnZn3), O 97 (Zn3)"}, "limiting_steps": [{"step": "the proton turns on its O", "top": "a saddle", "sites": ["Zn3"], "H_moves_Å": 2.12, "film's_change": {"furthest_move": "Zn by 0.87 Å", "move_over_0.5_Å": "2 Zn and 1 O", "bonds_broken": "2 Zn–O", "bonds_made": "2 Zn–O"}, "hydrogen": [{"nearest_O_Å": 0.983, "next_O_Å": 1.81, "between_those_O_Å": 2.64, "nearest_O's_metals": "Zn at 2.00 Å (5 O), Zn at 2.05 Å (4 O), Zn at 2.06 Å (4 O)", "Bader_charge_e": 0.59}], "atoms_within_3.5_Å_of_the_moving_H_xyz": "H 0.00 0.00 0.00; O 0.83 -0.40 0.34; O -1.79 -0.22 0.17; Zn 0.31 0.71 2.00; Zn -1.44 0.88 -1.46; Zn 0.73 -1.74 -1.21; O -0.11 2.26 -0.92; O 0.09 0.21 -2.65; Zn 2.73 0.21 0.15; Zn -1.77 -2.22 0.22; O 0.07 -3.09 0.06; O -1.49 1.28 2.42; O 2.63 0.85 -1.81; O 2.41 0.72 2.17; Sn 1.16 2.06 -2.56; Sn -3.16 0.84 1.24", "imaginary_wavenumber_cm⁻¹": 386, "over_the_lowest_site_eV": {"r²SCAN": 1.12, "HSE06": 1.18, "DD-PBE0": 1.21, "HISS": 1.39, "HSE06, relaxed": 1.19}, "prefactor_from_r²SCAN's_lowest_site_THz": {"100 °C": 9.2, "200 °C": 8.0, "300 °C": 7.5, "400 °C": 7.1}, "share_of_the_network's_resistance_in_r²SCAN": {"100 °C": "12%", "400 °C": "9%"}}, {"step": "the proton turns on its O", "top": "a saddle", "sites": ["Zn3"], "H_moves_Å": 1.53, "film's_change": {"furthest_move": "Zn by 0.78 Å", "move_over_0.5_Å": "2 Zn", "bonds_broken": "1 Zn–O", "bonds_made": "2 Zn–O"}, "hydrogen": [{"nearest_O_Å": 0.981, "next_O_Å": 1.85, "between_those_O_Å": 2.63, "nearest_O's_metals": "Zn at 2.04 Å (4 O), Zn at 2.04 Å (5 O), Zn at 2.05 Å (5 O)", "Bader_charge_e": 0.59}], "atoms_within_3.5_Å_of_the_moving_H_xyz": "H 0.00 0.00 0.00; O 0.86 0.40 -0.24; O -1.77 0.48 -0.30; Zn 0.40 1.71 1.26; Zn 0.75 -0.80 -1.90; O 0.12 -2.23 -0.58; Zn -1.80 -1.54 -0.37; Zn -1.29 1.56 -1.88; Zn 2.90 0.41 -0.16; O 0.40 0.47 2.88; Zn 1.60 -2.41 0.75; Zn -0.91 -1.09 2.66; O -1.42 2.14 1.82; O -2.23 -1.75 1.48; O 2.48 1.57 1.55; O 0.16 0.96 -3.20; O -0.05 3.06 -1.44; O 0.97 -1.99 2.59", "imaginary_wavenumber_cm⁻¹": 423, "over_the_lowest_site_eV": {"r²SCAN": 1.18, "HSE06": 1.27, "DD-PBE0": 1.31, "HISS": 1.56, "HSE06, relaxed": 1.28}, "prefactor_from_r²SCAN's_lowest_site_THz": {"100 °C": 67.0, "200 °C": 52.0, "300 °C": 45.0, "400 °C": 42.0}, "share_of_the_network's_resistance_in_r²SCAN": {"100 °C": "8%", "400 °C": "2%"}, "sets_the_barrier_in": ["r²SCAN", "HSE06", "HSE06, relaxed"]}, {"step": "the proton moves to another O", "top": "a saddle", "sites": ["SnZn2", "Sn2Zn"], "H_moves_Å": 1.95, "film's_change": {"furthest_move": "O by 0.79 Å", "move_over_0.5_Å": "1 O", "bonds_made": "1 Zn–O"}, "hydrogen": [{"nearest_O_Å": 1.201, "next_O_Å": 1.26, "between_those_O_Å": 2.33, "nearest_O's_metals": "Zn at 1.94 Å (4 O), Zn at 2.00 Å (4 O), Sn at 2.20 Å (5 O)", "Bader_charge_e": 0.61}], "atoms_within_3.5_Å_of_the_moving_H_xyz": "H 0.00 0.00 0.00; O 0.20 1.06 -0.52; O 0.43 -1.18 0.05; Sn 1.50 -0.44 -1.46; Zn 0.39 2.08 1.18; O -0.68 1.05 2.51; Zn -0.74 2.05 -1.90; Zn 0.57 -2.68 1.30; O -3.06 -0.25 0.19; Zn -2.30 0.02 2.07; Sn -2.36 -2.22 0.19; O 2.41 2.01 1.48; O -2.20 -1.99 -1.81; O 0.83 -0.78 -3.30", "imaginary_wavenumber_cm⁻¹": 1122, "over_the_lowest_site_eV": {"r²SCAN": 1.3, "HSE06": 1.42, "DD-PBE0": 1.44, "HISS": 1.63, "HSE06, relaxed": 1.42}, "prefactor_from_r²SCAN's_lowest_site_THz": {"100 °C": 470.0, "200 °C": 160.0, "300 °C": 89.0, "400 °C": 60.0}, "share_of_the_network's_resistance_in_r²SCAN": {"100 °C": "6%", "400 °C": "7%"}}, {"step": "the proton moves to another O, with its O–H bond whole at the top", "top": "a saddle", "sites": ["Sn2Zn", "SnZn3"], "H_moves_Å": 1.63, "film's_change": {"furthest_move": "Zn by 1.51 Å", "move_over_0.5_Å": "2 Zn and 2 O", "bonds_broken": "5 Zn–O", "bonds_made": "2 Sn–O and 4 Zn–O"}, "hydrogen": [{"nearest_O_Å": 0.989, "next_O_Å": 1.82, "between_those_O_Å": 2.68, "nearest_O's_metals": "Zn at 1.89 Å (4 O), Sn at 2.18 Å (6 O), Sn at 2.51 Å (6 O)", "Bader_charge_e": 0.61}], "atoms_within_3.5_Å_of_the_moving_H_xyz": "H 0.00 0.00 0.00; O -0.85 -0.13 -0.49; O 1.21 -0.84 1.07; Zn -0.87 -1.97 -0.04; O 1.99 -0.03 -1.44; Sn 0.99 0.77 2.27; O 1.12 2.23 0.91; Sn -2.55 0.72 0.59; Sn 0.31 -0.15 -2.71; O -1.08 1.14 2.28; Zn 1.81 1.92 -0.96; O 0.27 1.86 -2.24; Zn 2.82 -1.30 -0.12; O -1.98 2.52 -0.14; O -0.73 -2.57 1.90; Zn -0.67 3.16 1.06; O 0.31 -2.15 -2.72", "imaginary_wavenumber_cm⁻¹": 104, "over_the_lowest_site_eV": {"r²SCAN": 1.24, "HSE06": 1.28, "DD-PBE0": 1.3, "HISS": 1.48, "HSE06, relaxed": 1.29}, "prefactor_from_r²SCAN's_lowest_site_THz": {"100 °C": 6.0, "200 °C": 5.9, "300 °C": 5.8, "400 °C": 5.8}, "share_of_the_network's_resistance_in_r²SCAN": {"100 °C": "0%", "400 °C": "1%"}, "sets_the_barrier_in": ["DD-PBE0", "HISS"]}], "long-range_barrier_eV": {"r²SCAN": 1.18, "HSE06": 1.27, "DD-PBE0": 1.3, "HISS": 1.48, "HSE06, relaxed": 1.28}, "its_range_across_methods": {"eV": 0.3, "percent_of_their_mean": 23}, "that_barrier_plus_the_lowest_site's_formation_energy_eV": {"r²SCAN": 0.06, "HSE06": 0.28, "DD-PBE0": 0.66, "HISS": 0.69, "HSE06, relaxed": 0.33}, "level_(+1/−1)_between_the_lowest_forms,_with_H⁻_alone_at_−1,_from_the_conduction_edge_eV": {"r²SCAN": 0.94, "HSE06": 0.79, "DD-PBE0": 0.41, "HISS": 0.43, "HSE06, relaxed": 0.75}, "that_level_with_the_lower_of_H⁻_and_a_hydroxyl_beside_two_trapped_electrons_eV": {"r²SCAN": 0.52, "HSE06": 0.27, "DD-PBE0": -0.12, "HISS": -0.17, "HSE06, relaxed": 0.23}, "methods_agree_on_that_one's_sign": false, "diffusivity": {"100 °C": {"log10_of_D_in_cm²/s": {"r²SCAN": -16.3, "HSE06": -17.3, "DD-PBE0": -17.6, "HISS": -19.8, "HSE06, relaxed": -17.3}, "range_in_decades": 3.5, "log10_of_D_at_the_edge": {"r²SCAN": -16.3, "HSE06": -17.3, "HSE06, relaxed": -17.3}, "proton's_over_deuteron's_in_r²SCAN": 2.3}, "200 °C": {"log10_of_D_in_cm²/s": {"r²SCAN": -13.1, "HSE06": -13.9, "DD-PBE0": -14.1, "HISS": -15.9, "HSE06, relaxed": -13.9}, "range_in_decades": 2.7, "log10_of_D_at_the_edge": {"r²SCAN": -13.1, "HSE06": -13.9, "HISS": -18.9, "HSE06, relaxed": -13.9}, "proton's_over_deuteron's_in_r²SCAN": 2.0}, "300 °C": {"log10_of_D_in_cm²/s": {"r²SCAN": -11.1, "HSE06": -11.7, "HISS": -13.3, "HSE06, relaxed": -11.8}, "range_in_decades": 2.2, "log10_of_D_at_the_edge": {"r²SCAN": -11.1, "HSE06": -11.7, "HSE06, relaxed": -11.8}, "proton's_over_deuteron's_in_r²SCAN": 1.8}, "400 °C": {"log10_of_D_in_cm²/s": {"r²SCAN": -9.7, "HSE06": -10.2, "DD-PBE0": -10.4, "HISS": -11.5, "HSE06, relaxed": -10.2}, "range_in_decades": 1.8, "log10_of_D_at_the_edge": {"r²SCAN": -9.7, "HSE06": -10.2, "HISS": -13.2, "HSE06, relaxed": -10.2}, "proton's_over_deuteron's_in_r²SCAN": 1.7}}, "Arrhenius_fit_of_D": {"activation_energy_eV": {"r²SCAN": 1.09, "HSE06": 1.17, "DD-PBE0": 1.19, "HISS": 1.38, "HSE06, relaxed": 1.17}, "log10_of_D0_in_cm²/s": {"r²SCAN": -1.5, "HSE06": -1.4, "DD-PBE0": -1.5, "HISS": -1.2, "HSE06, relaxed": -1.5}}, "notes": ["The defect was undone at 76 minima of charge +1, and the film gained under 0.05 eV at each."], "run_times": ["rough r²SCAN relaxations of a search, in our DFT code, 82 runs (154 atoms): 29 to 438 s each on 4 vCPUs (AMD EPYC, Intel Xeon).", "rough r²SCAN searches for saddles, from guesses or nudged elastic bands, with their descents, in our DFT code, 359 runs (155 atoms): 87 to 4,032 s each on 4 vCPUs (AMD EPYC, Intel Xeon).", "rough r²SCAN nudged elastic bands with twice the images, and their saddles and descents, in our DFT code (155 atoms): 832 s on 8 vCPUs (Intel Xeon).", "r²SCAN relaxation and single point, in our DFT code, 7 runs (155 atoms): 199 to 446 s each on 8 vCPUs (AMD EPYC, Intel Xeon).", "single points in HSE06, DD-PBE0, HISS, with the search for lower states, in our DFT code, 17 runs (155 atoms): 37 to 63 s each on one H100.", "HSE06 relaxation and single point, in our DFT code, 7 runs (155 atoms): 22 to 33 s each on one H100.", "the whole cell's rough r²SCAN force constants, by finite differences, in our DFT code, 17 runs (155 atoms): 109 to 160 s each on one H100.", "r²SCAN saddle search and single point, in our DFT code, 10 runs (155 atoms): 228 to 516 s each on 8 vCPUs (AMD EPYC, Intel Xeon).", "HSE06 saddle search and single point, in our DFT code, 10 runs (155 atoms): 28 to 43 s each on one H100.", "the molecule H₂ in each method, in our DFT code (2 atoms): 237 s on 8 vCPUs (Intel Xeon)."]}